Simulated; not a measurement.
{"material": "amorphous Si₇₄B₁₆Mg₁₀ oxynitride with 56% N", "family": "silicate glasses and oxynitrides", "design": {"base": "Si", "second": "Mg", "second_percent": 10, "third": "B", "third_percent": 16, "fourth": null, "fourth_percent": 0, "nitrogen": 56}, "nominal_atomic_percent": {"B": 6.61, "Mg": 4.13, "N": 32.88, "O": 25.83, "Si": 30.55}, "method": "One cell of this glass, which learned potentials quenched from the melt and DFT then relaxed. One cell's values scatter about the glass's. Springs kept the hot anions from pairing. So fast a quench leaves more disorder than a real glass has, and the composition may really crystallise or unmix. VASP then calculated the cells in r²SCAN+rVV10 at one k-point, without spin. A cell counts as relaxed if no force is over 0.15 eV/Å. A learned potential proposes how the ions follow a strain or a field, and directions in which it slides are pinned. That can leave one cell's modulus a fifth too high. The moduli are Voigt's averages, an upper bound. Neighbours are counted within 1.32 times the cation's usual distance to its three nearest anions, and their means are over the cations. The mean bond length averages each kind of bond's median. The formation energy is from the elements' crystals and molecules, whose runs had their own cutoff and k-meshes, with no correction. The electrons' responses are plain r²SCAN's. The spectrum is of independent electrons on a finer mesh, with the empty bands raised by HSE06's shift. Tauc's line is fitted where α is 30,000 to 200,000 per cm, and no gap is given where it ends well below the cells' lowest transitions. The index is at 633 nm, from ε∞ in a finite field, with that spectrum's dispersion.", "check_against_measurements": {"summary": "Against measurements on dense films and bulk glasses of oxides and oxynitrides, this method's mean error, and its root-mean-square error in a change, were: density 1% low and 5% (45 cases); Young's modulus 18% low and 21% (29 cases); index 1% high and 3% (34 cases); dielectric constant κ 3% low and 37% (76 cases); Tauc gap 13% low and 23% (31 cases, and 1 with no value). Over amorphous materials of all sorts, they were 1% high and 2% for 50 bond lengths, and 1% high and 13% for 53 coordination numbers. No formation energy or thermal conductivity was compared.", "properties": {"density": {"bar": "met", "least_change_taken_as_resolved": "12%"}, "Young's modulus": {"bar": "missed, with an error in a change of 21% (23% among films), against a bar of 11% and 64% for predicting no change", "least_change_taken_as_resolved": "26%"}, "refractive index": {"bar": "missed, with an error in a change of 4.1% among films, against a bar of 3.5% and 19% for predicting no change", "least_change_taken_as_resolved": "7%"}, "dielectric constant κ": {"bar": "missed, with an error in a change of 37% (45% among films), against a bar of 15% and 90% for predicting no change", "least_change_taken_as_resolved": "57%"}, "Tauc gap": {"bar": "missed, with an error in a change of 23%, against a bar of 9% and 39% for predicting no change", "least_change_taken_as_resolved": "26%"}, "mean bond length": {"bar": "missed, with an error in a change of 2.7% among films, against a bar of 2% and 22% for predicting no change", "least_change_taken_as_resolved": "4%"}, "mean coordination number": {"bar": "missed, with an error in a change of 13% (15% among films), against a bar of 10% and 69% for predicting no change", "least_change_taken_as_resolved": "17%"}}}, "caution": "Some of these results are doubtful; see the notes after them.", "atoms_in_the_cell": {"B": 7, "Mg": 5, "N": 33, "O": 26, "Si": 30}, "density_g_per_cm3": 2.626, "youngs_modulus_gpa": 133.918, "mean_coordination": 3.833, "mean_bond_length_angstrom": 1.714, "formation_energy_ev_per_atom": -1.751, "bulk_modulus_gpa": 86.4, "shear_modulus_gpa": 53.927, "failures": [], "structure_from_the_learned_potential": {"cubic_cell_side_angstrom": 10.657, "positions_angstrom": {"B": [[0.555, 8.848, 7.139], [9.45, 2.773, 8.804], [6.905, 8.919, 8.868], [2.304, 8.448, 8.923], [9.143, 8.8, 9.868], [2.501, 10.303, 7.71], [2.771, 9.966, 3.06]], "Mg": [[4.478, 5.815, 1.674], [6.651, 8.032, 1.446], [0.524, 0.451, 9.458], [9.386, 5.693, 9.394], [0.085, 2.463, 6.837]], "N": [[2.432, 0.8, 9.872], [2.286, 1.764, 1.807], [3.942, 4.316, 5.393], [10.649, 0.89, 5.066], [7.77, 5.512, 5.561], [4.557, 1.657, 6.363], [7.231, 7.691, 3.457], [2.041, 8.212, 10.302], [1.379, 9.428, 8.234], [4.138, 4.089, 0.638], [3.209, 7.078, 5.261], [10.038, 9.745, 0.064], [8.03, 4.98, 3.142], [3.019, 9.948, 6.393], [8.104, 9.963, 5.033], [4.468, 2.872, 3.016], [3.357, 7.858, 8.069], [3.406, 0.357, 3.898], [9.822, 3.396, 5.068], [1.156, 7.793, 6.416], [10.213, 4.008, 8.588], [5.428, 5.589, 3.875], [4.868, 5.679, 9.296], [2.088, 2.733, 7.039], [1.856, 2.811, 4.27], [7.739, 9.273, 10.028], [6.687, 3.234, 1.197], [6.985, 6.078, 0.682], [5.469, 6.375, 6.709], [3.06, 9.807, 1.637], [9.838, 7.651, 9.543], [0.251, 7.486, 1.622], [3.099, 0.584, 8.567]], "O": [[0.709, 2.936, 0.054], [9.99, 1.575, 8.424], [7.172, 1.2, 6.634], [6.926, 9.449, 7.635], [6.451, 3.728, 7.222], [10.073, 9.469, 6.724], [9.894, 9.01, 3.81], [1.422, 5.031, 5.846], [8.422, 1.205, 0.699], [0.674, 6.734, 3.98], [8.136, 2.756, 9.302], [7.488, 5.705, 8.524], [0.578, 5.562, 10.548], [6.082, 7.745, 9.057], [1.268, 4.524, 2.092], [1.799, 9.09, 3.566], [7.948, 9.65, 2.044], [2.666, 6.708, 1.676], [2.386, 4.563, 9.201], [4.744, 7.772, 0.943], [8.9, 4.069, 0.672], [4.351, 2.991, 8.722], [5.531, 10.031, 5.428], [6.43, 3.062, 4.823], [4.727, 1.298, 0.797], [10.467, 2.372, 2.565]], "Si": [[6.121, 2.398, 6.333], [4.999, 2.833, 1.345], [6.921, 10.303, 6.209], [6.432, 6.129, 9.772], [3.461, 2.061, 7.706], [3.182, 8.219, 0.972], [8.581, 4.302, 4.619], [0.326, 8.238, 0.059], [4.738, 6.938, 8.171], [0.884, 4.16, 9.634], [8.502, 10.289, 0.623], [5.094, 3.842, 4.205], [2.356, 3.675, 5.687], [3.016, 1.956, 3.335], [4.115, 0.214, 5.471], [7.619, 4.695, 1.509], [4.454, 5.951, 5.344], [9.797, 10.206, 5.293], [1.045, 2.925, 1.641], [6.84, 5.288, 6.992], [1.167, 5.969, 1.383], [2.829, 8.264, 6.438], [3.158, 0.728, 0.708], [1.511, 6.531, 5.35], [7.082, 6.151, 4.029], [3.922, 4.249, 9.657], [8.159, 9.03, 3.611], [0.15, 2.301, 4.181], [8.004, 2.699, 0.248], [0.537, 8.139, 3.181]]}}, "structure_relaxed_by_dft": {"cubic_cell_side_angstrom": 10.664, "positions_angstrom": {"B": [[0.538, 8.86, 7.098], [9.463, 2.801, 8.848], [6.914, 9.091, 8.619], [2.283, 8.426, 8.91], [9.215, 8.87, 9.651], [2.524, 10.313, 7.716], [2.737, 9.987, 3.078]], "Mg": [[4.539, 5.797, 1.469], [6.65, 7.812, 1.511], [0.491, 0.412, 9.467], [9.377, 5.816, 9.137], [0.087, 2.376, 6.858]], "N": [[2.402, 0.799, 9.872], [2.228, 1.769, 1.828], [3.901, 4.313, 5.43], [0.068, 0.865, 5.035], [7.809, 5.508, 5.696], [4.54, 1.637, 6.399], [7.32, 7.634, 3.517], [2.049, 8.251, 10.301], [1.372, 9.455, 8.196], [4.121, 4.002, 0.605], [3.217, 7.063, 5.281], [10.081, 9.726, 0.025], [8.058, 4.862, 3.313], [3.082, 9.921, 6.428], [8.146, 10.082, 4.812], [4.414, 2.899, 3.029], [3.279, 7.776, 8.091], [3.366, 0.369, 3.917], [9.858, 3.335, 5.189], [1.151, 7.798, 6.404], [10.223, 4.026, 8.611], [5.469, 5.582, 4.034], [4.955, 5.858, 9.492], [2.065, 2.746, 7.058], [1.841, 2.836, 4.294], [7.877, 9.455, 9.699], [6.683, 2.977, 1.325], [6.602, 5.712, 1.144], [5.435, 6.337, 6.836], [2.964, 9.833, 1.654], [9.953, 7.713, 9.369], [0.256, 7.486, 1.584], [3.079, 0.615, 8.588]], "O": [[0.74, 2.988, 0.042], [10.001, 1.587, 8.464], [7.183, 1.21, 6.55], [7.267, 9.413, 7.331], [6.443, 3.69, 7.236], [10.07, 9.463, 6.611], [9.935, 9.015, 3.717], [1.382, 5.057, 5.856], [8.513, 1.127, 0.7], [0.683, 6.725, 3.958], [8.162, 2.759, 9.383], [7.503, 5.649, 8.556], [0.559, 5.606, 10.541], [5.75, 8.387, 8.764], [1.247, 4.549, 2.093], [1.813, 9.062, 3.596], [7.942, 9.503, 1.891], [2.672, 6.686, 1.628], [2.41, 4.656, 9.213], [4.729, 7.86, 1.066], [8.847, 3.962, 0.855], [4.337, 3.092, 8.681], [5.554, 10.077, 5.324], [6.355, 3.02, 4.822], [4.662, 1.239, 0.837], [10.458, 2.423, 2.597]], "Si": [[6.1, 2.393, 6.331], [4.973, 2.777, 1.357], [6.995, 10.336, 6.034], [6.63, 6.27, 10.148], [3.456, 2.106, 7.723], [3.17, 8.243, 0.982], [8.657, 4.317, 4.79], [0.327, 8.229, 10.66], [4.822, 7.088, 8.307], [0.9, 4.219, 9.625], [8.506, 10.222, 0.487], [5.053, 3.864, 4.231], [2.323, 3.704, 5.712], [2.985, 1.975, 3.347], [4.122, 0.21, 5.474], [7.532, 4.468, 1.741], [4.471, 5.941, 5.451], [9.822, 10.219, 5.188], [1.015, 2.958, 1.637], [6.82, 5.277, 7.11], [1.166, 5.982, 1.361], [2.838, 8.231, 6.477], [3.095, 0.725, 0.728], [1.519, 6.551, 5.341], [7.122, 6.105, 4.128], [3.984, 4.369, 9.657], [8.193, 9.009, 3.497], [0.155, 2.309, 4.2], [8.008, 2.616, 0.321], [0.565, 8.121, 3.138]]}}, "notes_on_the_results": {"known_limit": "Over the 6 cells of amorphous Si₇₄B₁₆Mg₁₀ oxynitride with 56% N, 5 of the 39 B atoms have only two neighbours. The learned potential's fast quench often leaves such atoms, so boron's coordination here, and the properties that depend on it, needn't be a real glass's."}, "run_times": ["melt and quench on the learned potential PET-MAD-S 1.6 (with VASP's single points, to correct its pressure), 6 runs (97 to 102 atoms): 4,651 to 8,403 s each on 4 vCPUs (AMD EPYC, Intel Xeon).", "r²SCAN+rVV10 relaxation in VASP, 6 runs (97 to 102 atoms): 195 to 1,135 s each on 16 vCPUs (AMD EPYC, Intel Xeon).", "r²SCAN response to a field in VASP, 4 runs (97 to 102 atoms): 527 to 962 s each on 16 vCPUs (AMD EPYC, Intel Xeon).", "r²SCAN+rVV10 force constants in VASP, 4 runs (97 to 102 atoms): 288 to 735 s each on 16 vCPUs (AMD EPYC, Intel Xeon).", "r²SCAN+rVV10 elastic constants in VASP, 6 runs (97 to 102 atoms): 587 to 1,111 s each on 16 vCPUs (AMD EPYC, Intel Xeon).", "HSE06 levels in VASP, 4 runs (97 to 102 atoms): 74 to 137 s each on 16 vCPUs (AMD EPYC, Intel Xeon).", "r²SCAN optical spectrum in VASP, 4 runs (97 to 102 atoms): 398 to 675 s each on 16 vCPUs (AMD EPYC, Intel Xeon)."]}